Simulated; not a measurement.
{"material": "amorphous SiO₂/largely crystalline HfO₂ with an oxide layer of V, at 10.9×10¹⁴ cations/cm²", "family": "thinner and thicker dipole layers between amorphous silica and largely crystalline hafnia", "design": {"dopant": "V", "codopant": null, "share": 50, "cations": 12}, "added_cations_1e14_per_cm2": {"V": 10.88}, "method": "Learned potentials made this structure. NEP89 quenched the two films, and PET-MAD relaxed them, and then, with every mass set to 25 u, melted the middle of the stack at 5000 K, held it at 3200 K for 4.5 ps, cooled it to 1400 K in 9 ps and then to 100 K, and relaxed it. r²SCAN at 500 eV (PAW, Γ point, dipole correction) then relaxed it for up to 12 steps, towards 0.12 eV/Å. Atoms tagged 0 stayed where the potentials put them, and those tagged 2 moved as one body. The undoped stacks' and crystalline oxides' values were calculated beforehand in the DFT code, with the same PAW files. A threshold shift is the vacuum step of a blank, which is the same stack with a layer of HfO₂, less this stack's. Each film's order is measured by the strongest Bragg peak of its outermost 12 cations, which is 1 in a perfect crystal. With only that many atoms, even a glass has a sizeable peak by chance. They are mostly atoms that are held during the melt, so either film can be less ordered nearer the layer. A cell counts only if a chain of bonds to oxygen joins the silica to the hafnia. By our own rule, a bond is within 1.25 times the sum of two covalent radii, or 3.1 Å for Ag, Cd, Hg, Tl, Pb, Bi and Po. This test wasn't applied to the blank's cells, or to those of the check against measurements. The blank's layer has as many cations as this one. What HSE06 adds to the blank is taken from a blank with eight.", "check_against_measurements": "At this dose the method failed its check. With La, Al and Y, mean shifts from the blank were 0.37 V off, where predicting no shift gives 0.29, though the three came out in the measured order. From the stack with no layer, which wasn't the check's zero, they were 0.20 V off. The measured values were interpolated or scaled from other doses, and the other elements and quantities are unchecked at this one. No measured shift was compared for V.", "limits": "There is no silicon channel, gate metal or fixed charge, and the layer was put at the interface by hand. The potentials have no explicit long-range electrostatics. PET-MAD's energies favour large dipoles more than r²SCAN's do, so it probably exaggerates differences between layers. The slab's free faces can set its gap. The melt's height is fixed by an assumed volume for each oxide, which the added thickness mostly repeats.", "zero_of_the_shifts": "The blank only adds HfO₂ to HfO₂, which should shift nothing, yet its vacuum step lies 0.41 ± 0.05 V from that of the stack with no layer, for an unknown cause. So the zero of these shifts is unsure by about that much, and those from the blank were mostly more negative than the measured ones.", "threshold_shift_of_all_cells_V": {"mean": -0.652, "standard_error": 0.079, "cells": 111, "mean_from_the_stack_with_no_layer": -0.259}, "r2SCAN": {"vacuum_step_hafnia_less_silica_eV": -0.851, "slab_gap_eV": 1.279, "highest_filled_state_shares": {"O": 0.94, "Si": 0.0, "Hf": 0.05, "V": 0.0}, "lowest_empty_state_shares": {"O": 0.23, "Si": 0.0, "Hf": 0.02, "V": 0.75}, "threshold_shift_V": 0.29, "largest_force_left_eV_per_angstrom": 0.068, "dopants": {"V": {"effective_coordination_number": 3.91, "oxygen_bond_angstrom": 1.733, "share_of_its_oxygens_on_Si": 0.1, "share_of_its_oxygens_on_Hf": 0.48}}, "strongest_Bragg_peak_of_the_outermost": {"Hf": 0.92, "Si": 0.62}, "fewest_bonds_to_cut_to_part_the_films": 4, "Si_O_Si_bridges": 46, "oxygens_on_one_Si": 4, "O_O_bonds": 0}, "structure_from_the_learned_potentials": {"cell_angstrom": [10.5, 10.5, 32.0], "elements": "O O Si Si Si O O O Si O O Si O O Si O Si O Si Si O O O O O Si O Si O O O O Si O Si Si O O Si O O O O Si O O O O O O Si O O Si O O O O O O Si O Si O Si Si O O O Si Si O O O O O O O Hf O O Hf O Hf O Hf Hf O Hf O Hf Hf O O Hf O O O Hf O O O O O O Hf O O Hf O O Hf O O Hf O Hf O Hf O Hf Hf Hf O Hf O Hf O O O Hf O O O O O O O O O Hf O O Hf O V O V O O V O O O O V V O O O O V O O O O O V O O V O V V O O O O V O O V O O O O", "tags": "111000111001100110111010000111100000001000100111101011110011111010111000221111211121221112211211222122211221112111112111122122111212121122111112111111111111111111111111111111111111111111", "positions_angstrom": [[5.071, 1.884, 12.958], [9.466, 0.377, 10.972], [0.657, 6.028, 11.256], [5.177, 0.056, 6.974], [10.236, 8.836, 7.36], [8.065, 0.122, 8.673], [2.978, 3.34, 12.358], [1.428, 10.46, 10.55], [6.114, 0.69, 12.599], [1.141, 4.42, 7.753], [4.697, 5.555, 5.793], [1.529, 3.04, 11.706], [8.164, 1.346, 18.966], [2.021, 5.082, 5.389], [1.091, 3.98, 6.187], [1.403, 6.994, 12.326], [4.465, 8.555, 13.185], [6.965, 6.523, 6.937], [8.95, 9.852, 9.821], [4.764, 4.212, 9.446], [1.267, 6.233, 9.741], [5.476, 10.496, 8.537], [7.924, 6.647, 9.312], [4.266, 1.364, 6.575], [8.49, 2.088, 6.944], [3.159, 6.142, 5.919], [2.283, 10.496, 5.603], [5.26, 1.032, 9.804], [0.75, 4.459, 11.67], [1.759, 2.508, 10.19], [5.248, 5.21, 10.602], [9.384, 10.019, 6.564], [2.674, 8.983, 6.117], [4.204, 9.258, 6.694], [2.622, 1.268, 6.587], [8.585, 3.684, 6.6], [8.774, 4.814, 7.781], [2.877, 6.382, 7.506], [2.295, 1.045, 9.754], [6.706, 0.15, 6.368], [2.934, 7.616, 5.235], [1.292, 8.655, 6.949], [0.491, 9.535, 12.761], [8.154, 0.487, 7.095], [1.854, 2.555, 6.009], [8.185, 8.707, 10.703], [3.194, 4.509, 9.27], [6.812, 8.662, 15.274], [5.203, 2.649, 9.576], [9.471, 7.399, 7.167], [4.313, 3.28, 13.263], [7.084, 4.106, 6.01], [7.136, 6.428, 11.867], [0.394, 0.309, 11.749], [6.339, 0.742, 10.981], [4.774, 7.132, 12.486], [10.009, 3.853, 5.754], [5.543, 4.683, 8.157], [3.011, 9.042, 12.706], [9.636, 6.523, 11.278], [8.202, 7.079, 10.832], [5.26, 4.584, 13.018], [1.586, 8.392, 13.125], [2.164, 1.002, 8.147], [5.626, 5.83, 12.028], [2.068, 5.464, 8.57], [0.74, 1.774, 12.415], [3.767, 0.698, 10.304], [3.792, 3.285, 14.807], [8.352, 6.4, 7.799], [6.032, 5.204, 6.683], [10.206, 9.215, 8.94], [9.304, 3.313, 25.12], [1.799, 10.173, 24.502], [2.09, 1.678, 22.963], [4.478, 4.957, 19.453], [7.48, 3.256, 20.778], [9.799, 3.526, 18.06], [3.241, 8.574, 24.95], [1.435, 9.566, 16.752], [9.876, 1.796, 22.939], [8.851, 8.378, 21.65], [9.883, 8.657, 26.765], [5.821, 3.762, 23.729], [1.829, 1.578, 26.426], [3.01, 1.537, 24.763], [8.635, 4.902, 21.465], [4.88, 5.682, 24.017], [5.489, 3.586, 20.498], [4.058, 3.355, 24.916], [8.616, 1.394, 24.916], [0.543, 10.494, 22.804], [10.166, 6.728, 20.903], [6.74, 4.729, 25.661], [6.07, 10.44, 23.638], [7.713, 6.682, 21.715], [9.695, 7.007, 24.879], [7.142, 7.72, 26.691], [5.866, 6.593, 25.74], [4.751, 2.684, 22.203], [9.81, 10.148, 24.625], [1.434, 3.529, 24.627], [1.91, 8.625, 26.58], [6.661, 1.981, 24.352], [1.976, 7.201, 17.532], [0.556, 6.9, 26.34], [1.653, 6.789, 24.641], [2.331, 5.055, 22.783], [5.978, 6.938, 22.696], [2.007, 10.151, 21.457], [1.822, 5.004, 26.649], [3.479, 1.238, 21.24], [10.206, 5.172, 22.979], [7.448, 8.893, 23.026], [1.159, 6.738, 22.543], [3.777, 9.968, 19.884], [8.649, 5.217, 24.881], [2.238, 7.504, 20.69], [1.034, 3.477, 22.522], [7.859, 5.469, 16.57], [8.642, 1.573, 21.109], [2.953, 5.15, 24.941], [0.441, 3.362, 26.321], [0.092, 8.451, 22.783], [8.312, 8.516, 25.286], [9.825, 1.396, 26.608], [0.735, 7.121, 19.194], [7.796, 4.285, 23.223], [3.813, 9.476, 17.294], [7.309, 10.31, 25.284], [1.09, 3.186, 19.168], [9.846, 5.187, 26.661], [7.265, 3.297, 17.544], [5.326, 8.365, 24.503], [7.341, 6.788, 24.302], [2.875, 8.119, 22.971], [3.871, 6.74, 26.002], [4.237, 10.497, 25.188], [4.39, 10.392, 22.452], [10.092, 0.938, 17.304], [3.34, 5.363, 17.981], [2.179, 2.897, 20.821], [5.768, 5.04, 21.886], [0.617, 10.246, 26.214], [4.929, 4.395, 16.926], [8.522, 1.885, 17.424], [6.349, 7.568, 17.654], [5.515, 7.433, 15.882], [4.649, 1.861, 19.692], [1.703, 8.009, 14.732], [2.442, 8.411, 16.31], [4.148, 6.861, 16.784], [4.892, 8.01, 21.32], [6.046, 10.201, 18.424], [0.452, 9.141, 19.093], [3.158, 2.45, 16.214], [7.174, 8.842, 18.367], [9.141, 2.641, 15.494], [5.987, 6.067, 15.167], [0.044, 1.333, 19.77], [9.349, 9.652, 14.829], [8.818, 5.035, 17.964], [1.609, 5.21, 19.211], [10.194, 3.618, 20.873], [2.062, 1.481, 15.65], [5.534, 9.709, 12.893], [4.388, 1.488, 17.051], [3.34, 8.748, 21.324], [8.058, 5.305, 19.406], [2.122, 1.142, 18.5], [6.483, 4.308, 16.329], [2.386, 3.6, 17.431], [4.372, 0.192, 18.31], [8.046, 2.521, 14.229], [9.91, 6.324, 17.919], [6.545, 3.299, 14.974], [7.178, 0.818, 22.112], [7.426, 0.889, 13.557], [8.031, 9.806, 15.663], [8.478, 9.126, 17.29], [7.879, 8.541, 19.84], [0.636, 0.279, 18.537], [4.32, 8.347, 14.817], [9.528, 10.24, 21.405], [7.516, 0.906, 16.389], [8.499, 3.456, 13.039]]}, "structure_after_r2SCAN": {"cell_angstrom": [10.5, 10.5, 32.0], "elements": "O O Si Si Si O O O Si O O Si O O Si O Si O Si Si O O O O O Si O Si O O O O Si O Si Si O O Si O O O O Si O O O O O O Si O O Si O O O O O O Si O Si O Si Si O O O Si Si O O O O O O O Hf O O Hf O Hf O Hf Hf O Hf O Hf Hf O O Hf O O O Hf O O O O O O Hf O O Hf O O Hf O O Hf O Hf O Hf O Hf Hf Hf O Hf O Hf O O O Hf O O O O O O O O O Hf O O Hf O V O V O O V O O O O V V O O O O V O O O O O V O O V O V V O O O O V O O V O O O O", "tags": "111000111001100110111010000111100000001000100111101011110011111010111000221111211121221112211211222122211221112111112111122122111212121122111112111111111111111111111111111111111111111111", "positions_angstrom": [[5.09, 1.917, 12.933], [9.473, 0.388, 10.962], [0.664, 6.046, 11.245], [5.177, 0.056, 6.974], [10.236, 8.836, 7.36], [8.065, 0.122, 8.673], [2.981, 3.345, 12.35], [1.435, 10.47, 10.546], [6.138, 0.729, 12.572], [1.141, 4.42, 7.753], [4.697, 5.555, 5.793], [1.533, 3.054, 11.692], [8.209, 1.404, 18.915], [2.021, 5.082, 5.389], [1.091, 3.98, 6.187], [1.415, 7.018, 12.307], [4.48, 8.602, 13.151], [6.965, 6.523, 6.937], [8.956, 9.858, 9.814], [4.758, 4.23, 9.443], [1.267, 6.245, 9.733], [5.476, 10.496, 8.537], [7.931, 6.653, 9.312], [4.266, 1.364, 6.575], [8.49, 2.088, 6.944], [3.159, 6.142, 5.919], [2.283, 10.496, 5.603], [5.262, 1.047, 9.792], [0.769, 4.481, 11.668], [1.772, 2.515, 10.185], [5.232, 5.252, 10.585], [9.384, 10.019, 6.564], [2.674, 8.983, 6.117], [4.204, 9.258, 6.694], [2.622, 1.268, 6.587], [8.585, 3.684, 6.6], [8.774, 4.814, 7.781], [2.877, 6.382, 7.506], [2.305, 1.051, 9.75], [6.706, 0.15, 6.368], [2.934, 7.616, 5.235], [1.292, 8.655, 6.949], [0.505, 9.555, 12.754], [8.154, 0.487, 7.095], [1.854, 2.555, 6.009], [8.194, 8.716, 10.704], [3.187, 4.514, 9.279], [6.838, 8.727, 15.25], [5.191, 2.666, 9.586], [9.471, 7.399, 7.167], [4.325, 3.304, 13.235], [7.084, 4.106, 6.01], [7.14, 6.443, 11.858], [0.399, 0.322, 11.736], [6.357, 0.771, 10.958], [4.786, 7.171, 12.476], [10.009, 3.853, 5.754], [5.543, 4.683, 8.157], [3.023, 9.076, 12.676], [9.641, 6.527, 11.274], [8.211, 7.091, 10.826], [5.254, 4.616, 12.99], [1.605, 8.416, 13.102], [2.164, 1.002, 8.147], [5.627, 5.863, 12.007], [2.068, 5.464, 8.57], [0.737, 1.791, 12.401], [3.776, 0.705, 10.301], [3.832, 3.309, 14.787], [8.352, 6.4, 7.799], [6.032, 5.204, 6.683], [10.206, 9.215, 8.94], [9.289, 3.332, 25.076], [1.783, 10.193, 24.457], [2.084, 1.7, 22.915], [4.471, 4.965, 19.394], [7.466, 3.261, 20.73], [9.813, 3.587, 18.013], [3.225, 8.593, 24.906], [1.424, 9.596, 16.703], [9.883, 1.832, 22.882], [8.847, 8.401, 21.61], [9.867, 8.677, 26.721], [5.813, 3.769, 23.702], [1.813, 1.598, 26.382], [2.994, 1.557, 24.719], [8.604, 4.929, 21.414], [4.864, 5.705, 23.962], [5.481, 3.61, 20.461], [4.043, 3.375, 24.872], [8.6, 1.414, 24.872], [0.538, 10.509, 22.75], [10.158, 6.754, 20.851], [6.724, 4.749, 25.617], [6.057, 10.455, 23.604], [7.71, 6.713, 21.676], [9.68, 7.027, 24.835], [7.126, 7.74, 26.647], [5.851, 6.613, 25.696], [4.745, 2.684, 22.163], [9.794, 10.168, 24.581], [1.418, 3.549, 24.583], [1.894, 8.645, 26.536], [6.63, 1.996, 24.331], [1.972, 7.225, 17.482], [0.54, 6.919, 26.296], [1.637, 6.808, 24.597], [2.309, 5.082, 22.722], [5.973, 6.95, 22.655], [1.997, 10.168, 21.4], [1.806, 5.024, 26.605], [3.468, 1.252, 21.194], [10.186, 5.204, 22.94], [7.434, 8.916, 22.981], [1.145, 6.762, 22.5], [3.821, 9.974, 19.853], [8.633, 5.236, 24.837], [2.235, 7.55, 20.658], [1.018, 3.501, 22.478], [7.872, 5.536, 16.513], [8.642, 1.597, 21.081], [2.937, 5.169, 24.897], [0.425, 3.381, 26.277], [0.077, 8.473, 22.748], [8.296, 8.536, 25.242], [9.809, 1.416, 26.564], [0.748, 7.15, 19.163], [7.783, 4.297, 23.18], [3.8, 9.54, 17.267], [7.293, 10.33, 25.24], [1.102, 3.241, 19.132], [9.83, 5.207, 26.617], [7.301, 3.37, 17.492], [5.31, 8.384, 24.459], [7.321, 6.813, 24.256], [2.864, 8.136, 22.937], [3.855, 6.76, 25.957], [4.221, 10.517, 25.144], [4.369, 10.371, 22.4], [10.139, 1.017, 17.275], [3.36, 5.399, 17.924], [2.182, 2.922, 20.775], [5.784, 5.049, 21.83], [0.601, 10.266, 26.17], [4.949, 4.452, 16.857], [8.572, 1.953, 17.381], [6.405, 7.615, 17.602], [5.52, 7.507, 15.854], [4.652, 1.866, 19.648], [1.744, 8.028, 14.703], [2.456, 8.457, 16.291], [4.173, 6.946, 16.792], [4.895, 8.022, 21.275], [6.07, 10.248, 18.378], [0.462, 9.175, 19.042], [3.196, 2.476, 16.19], [7.208, 8.904, 18.314], [9.195, 2.731, 15.447], [5.983, 6.14, 15.132], [0.08, 1.368, 19.743], [9.357, 9.728, 14.75], [8.805, 5.078, 17.921], [1.622, 5.247, 19.156], [10.196, 3.669, 20.82], [2.124, 1.478, 15.625], [5.552, 9.752, 12.87], [4.428, 1.544, 17.04], [3.358, 8.776, 21.312], [8.026, 5.324, 19.363], [2.176, 1.142, 18.486], [6.511, 4.37, 16.265], [2.404, 3.621, 17.39], [4.381, 0.245, 18.304], [8.102, 2.569, 14.188], [9.9, 6.365, 17.901], [6.598, 3.377, 14.901], [7.193, 0.849, 22.105], [7.443, 0.945, 13.529], [8.06, 9.87, 15.618], [8.522, 9.192, 17.238], [7.903, 8.586, 19.79], [0.666, 0.312, 18.516], [4.35, 8.42, 14.79], [9.522, 10.266, 21.357], [7.572, 0.987, 16.326], [8.566, 3.47, 12.977]]}, "notes_on_the_results": {"note": "This is one small cell. Its step scatters from cell to cell by 0.6 to 1.2 V, depending on the layer, so only the mean of many is a prediction. A state's shares are as the DFT code divides it among the atoms, and another division would give other shares. In 27 of the 111 cells in the mean, cutting 3 bonds or fewer would part the two films. The other 84 have a mean shift of −0.61 ± 0.08 V."}, "run_times": ["melt and quench of 2 cells with the learned potential PET-MAD, 64 runs (186 atoms): 2,496 to 8,073 s each on 4 vCPUs (AMD EPYC, Intel Xeon).", "r²SCAN relaxation, 127 runs (186 atoms): 136 to 1,476 s each on 16 vCPUs (AMD EPYC, Intel Xeon).", "HSE06 single point, 4 runs (186 atoms): 783 to 1,793 s each on 16 vCPUs (AMD EPYC, Intel Xeon)."]}